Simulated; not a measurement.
{"material": "amorphous SiO₂/largely crystalline HfO₂ with an oxide layer of 50% Nb and 50% W", "family": "dipole layers between amorphous silica and largely crystalline hafnia", "design": {"dopant": "W", "codopant": "Nb", "share": 50}, "added_cations_1e14_per_cm2": {"Nb": 3.63, "W": 3.63}, "method": "Learned potentials made this structure. NEP89 quenched the two films, and PET-MAD relaxed them, and then, with every mass set to 25 u, melted the middle of the stack at 5000 K, held it at 3200 K for 4.5 ps, cooled it to 1400 K in 9 ps and then to 100 K, and relaxed it. r²SCAN at 500 eV (PAW, Γ point, dipole correction) then relaxed it for up to 12 steps, towards 0.12 eV/Å. Atoms tagged 0 stayed where the potentials put them, and those tagged 2 moved as one body. The undoped stacks' and crystalline oxides' values were calculated beforehand in the DFT code, with the same PAW files. A threshold shift is the vacuum step of a blank, which is the same stack with a layer of HfO₂, less this stack's.", "check_against_measurements": "This method missed its check: for six elements, differences between mean shifts were 0.32 V off, where 0.25 was allowed and predicting no change gives 0.44. That supports a large change's direction, and not its size. The other quantities are unchecked. No measured shift was compared for Nb. No measured shift was compared for W.", "limits": "There is no silicon channel, gate metal or fixed charge, and the layer was put at the interface by hand. The potentials have no explicit long-range electrostatics. PET-MAD's energies favour large dipoles more than r²SCAN's do, so it probably exaggerates differences between layers. The slab's free faces can set its gap. The melt's height is fixed by an assumed volume for each oxide, which the added thickness mostly repeats.", "note": "This is one small glass. Its step scatters from glass to glass by 0.6 to 1.2 V, depending on the layer, so only the mean of many is a prediction. A state's shares are as the DFT code divides it among the atoms, and another division would give other shares.", "zero_of_the_shifts": "The blank only adds HfO₂ to HfO₂, which should shift nothing, yet its vacuum step lies 0.26 ± 0.05 V from that of the stack with no layer, for an unknown cause. So the zero of these shifts is unsure by about that much, and those from the blank were mostly more negative than the measured ones. This layer's mean shift is negative from the blank and positive from the stack with no layer, so the calculation doesn't show which way it moves a threshold.", "threshold_shift_of_all_cells_V": {"mean": -0.251, "standard_error": 0.067, "cells": 125, "mean_from_the_stack_with_no_layer": 0.015}, "r2SCAN": {"vacuum_step_hafnia_less_silica_eV": -0.105, "slab_gap_eV": 2.164, "highest_filled_state_shares": {"O": 0.96, "Si": 0.0, "Hf": 0.04, "Nb": 0.0, "W": 0.0}, "lowest_empty_state_shares": {"O": 0.32, "Si": 0.0, "Hf": 0.04, "Nb": 0.54, "W": 0.1}, "threshold_shift_V": -1.724, "largest_force_left_eV_per_angstrom": 0.099, "dopants": {"Nb": {"effective_coordination_number": 4.97, "oxygen_bond_angstrom": 1.965, "share_of_its_oxygens_on_Si": 0.16, "share_of_its_oxygens_on_Hf": 0.79}, "W": {"effective_coordination_number": 4.23, "oxygen_bond_angstrom": 1.824, "share_of_its_oxygens_on_Si": 0.11, "share_of_its_oxygens_on_Hf": 0.79}}, "Si_O_Si_bridges": 43, "oxygens_on_one_Si": 10, "O_O_bonds": 0}, "structure_from_the_learned_potentials": {"cell_angstrom": [10.5, 10.5, 30.0], "elements": "O O Si O O Si O O O O Si Si O Si O O Si Si Si O Si O O O Si Si O O O O Si Si O O O O Si O O O O O Si O Si Si O Si O O O O Si O O O O O O O O Si O Si Si Si O O Si O O O O O Hf O O O O O O Hf Hf Hf Hf O Hf Hf O O O O O O O Hf O Hf O O O O O O Hf O Hf Hf O O Hf O Hf O O O O O Hf Hf Hf O O Hf O O O Hf O O O Hf Hf O O Hf O O O O Hf Hf O O O Nb Nb O O O O O O O O O Nb O O O O O O O Nb W O O W O W O W O", "tags": "100111001101111001110010100101000110100000010100001100010110011111110101211221212111122111112222212112211222112221221111111122221112212212112222111111111111111111111111111111", "positions_angstrom": [[8.957, 6.933, 11.438], [4.109, 6.675, 7.29], [1.584, 4.051, 7.813], [6.415, 9.708, 12.057], [6.382, 6.389, 11.234], [2.332, 5.455, 10.404], [2.352, 7.379, 5.537], [8.678, 5.124, 7.43], [3.209, 1.467, 10.254], [9.224, 3.793, 9.617], [1.629, 8.667, 6.258], [7.629, 6.477, 12.302], [0.759, 9.658, 14.505], [9.99, 8.176, 11.645], [7.154, 2.607, 13.132], [1.655, 8.47, 7.884], [7.398, 9.168, 8.346], [1.058, 8.035, 14.261], [6.473, 10.423, 10.637], [3.954, 5.315, 10.756], [3.836, 0.393, 6.115], [2.869, 3.189, 7.345], [0.656, 7.765, 12.722], [0.127, 3.354, 7.649], [7.618, 9.261, 13.036], [7.943, 5.652, 6.066], [7.91, 9.407, 5.246], [0.202, 8.593, 10.242], [6.96, 10.434, 7.426], [9.815, 1.48, 14.438], [5.672, 6.67, 7.71], [6.789, 10.482, 5.805], [5.194, 10.15, 5.565], [2.638, 9.639, 9.756], [4.713, 2.745, 12.436], [5.534, 3.272, 6.472], [1.634, 8.408, 9.484], [0.074, 8.82, 5.77], [6.182, 8.06, 8.406], [6.534, 6.389, 6.379], [7.602, 4.289, 5.194], [2.514, 9.981, 5.863], [3.943, 3.288, 6.116], [5.126, 10.184, 9.816], [9.007, 8.393, 5.972], [6.257, 2.69, 11.823], [3.984, 0.674, 7.721], [2.973, 6.073, 6.284], [8.116, 2.613, 7.097], [3.692, 1.853, 5.361], [2.127, 4.39, 9.255], [0.814, 2.429, 10.36], [9.042, 3.619, 7.945], [3.614, 4.779, 5.462], [7.008, 1.477, 5.161], [9.098, 9.381, 12.324], [8.846, 6.849, 5.419], [2.236, 2.256, 12.68], [7.929, 5.207, 13.231], [8.65, 8.45, 7.57], [5.913, 5.393, 8.678], [3.725, 0.243, 9.287], [6.655, 1.494, 10.826], [10.392, 3.708, 10.812], [1.891, 1.587, 11.179], [5.563, 5.293, 10.334], [2.215, 7.009, 10.018], [6.249, 3.918, 10.794], [7.038, 2.917, 5.931], [7.701, 9.747, 9.805], [1.665, 5.462, 7.035], [2.584, 7.917, 14.669], [0.388, 5.987, 24.833], [5.473, 4.777, 18.18], [2.212, 4.922, 20.758], [8.028, 7.728, 22.824], [5.308, 0.733, 23.019], [9.044, 5.86, 21.164], [8.073, 2.476, 24.778], [9.138, 7.941, 19.014], [0.383, 2.487, 24.838], [9.598, 7.837, 17.072], [0.548, 8.512, 19.851], [10.46, 2.007, 19.584], [3.734, 4.749, 16.983], [0.381, 9.49, 24.839], [6.78, 4.227, 24.406], [3.839, 7.828, 20.458], [9.558, 8.934, 21.192], [0.272, 1.51, 17.404], [4.745, 1.342, 14.718], [3.984, 5.929, 21.208], [8.028, 4.225, 22.82], [8.072, 9.473, 24.784], [5.307, 4.232, 23.016], [1.53, 7.738, 24.41], [0.058, 0.735, 23.022], [2.75, 0.532, 20.739], [2.778, 7.744, 22.823], [2.436, 9.221, 19.808], [2.362, 1.602, 19.018], [8.028, 0.724, 22.826], [5.307, 7.736, 23.018], [4.802, 6.414, 16.472], [8.735, 3.521, 13.866], [0.056, 7.737, 23.023], [4.192, 2.483, 23.305], [6.779, 7.728, 24.408], [8.642, 1.067, 18.674], [5.92, 7.585, 20.063], [1.528, 0.737, 24.413], [8.077, 5.972, 24.779], [9.444, 2.482, 23.307], [0.126, 7.148, 15.288], [5.631, 2.481, 24.833], [2.824, 9.489, 24.783], [7.289, 9.8, 20.367], [3.864, 2.426, 21.064], [4.76, 3.173, 19.43], [6.792, 9.294, 16.064], [7.969, 7.712, 20.653], [5.588, 1.303, 19.278], [9.914, 5.648, 17.267], [3.45, 8.088, 16.491], [2.779, 4.236, 22.82], [2.829, 5.988, 24.774], [2.826, 2.491, 24.781], [9.446, 5.982, 23.306], [6.532, 3.67, 20.384], [7.504, 10.082, 14.381], [1.52, 6.765, 20.358], [9.442, 9.484, 23.31], [6.777, 0.728, 24.41], [4.952, 8.965, 15.655], [5.635, 5.981, 24.83], [4.196, 5.984, 23.301], [0.983, 3.438, 20.4], [0.058, 4.232, 23.022], [4.255, 9.671, 21.245], [9.055, 9.667, 16.437], [1.533, 4.235, 24.408], [4.191, 9.485, 23.308], [5.63, 9.481, 24.836], [2.778, 0.742, 22.826], [3.161, 4.472, 19.046], [8.993, 1.209, 16.578], [2.434, 1.49, 17.168], [7.344, 7.689, 13.365], [2.143, 1.683, 15.013], [0.028, 4.48, 14.67], [2.904, 10.28, 16.955], [4.022, 2.629, 17.341], [0.69, 0.375, 20.434], [8.477, 2.834, 15.931], [9.056, 3.784, 19.006], [9.107, 2.661, 21.137], [6.034, 6.672, 18.239], [7.087, 0.704, 16.885], [0.952, 4.971, 11.226], [3.813, 3.992, 14.966], [7.364, 7.431, 16.919], [4.072, 7.475, 18.477], [2.261, 6.165, 16.53], [0.827, 8.362, 17.824], [0.879, 0.834, 13.776], [6.929, 0.21, 18.911], [7.451, 5.915, 19.314], [9.74, 3.264, 12.204], [0.694, 5.192, 16.159], [1.612, 3.769, 16.814], [3.752, 2.502, 13.987], [1.096, 0.336, 11.916], [8.241, 4.244, 20.49], [6.157, 9.296, 18.109]]}, "structure_after_r2SCAN": {"cell_angstrom": [10.5, 10.5, 30.0], "elements": "O O Si O O Si O O O O Si Si O Si O O Si Si Si O Si O O O Si Si O O O O Si Si O O O O Si O O O O O Si O Si Si O Si O O O O Si O O O O O O O O Si O Si Si Si O O Si O O O O O Hf O O O O O O Hf Hf Hf Hf O Hf Hf O O O O O O O Hf O Hf O O O O O O Hf O Hf Hf O O Hf O Hf O O O O O Hf Hf Hf O O Hf O O O Hf O O O Hf Hf O O Hf O O O O Hf Hf O O O Nb Nb O O O O O O O O O Nb O O O O O O O Nb W O O W O W O W O", "tags": "100111001101111001110010100101000110100000010100001100010110011111110101211221212111122111112222212112211222112221221111111122221112212212112222111111111111111111111111111111", "positions_angstrom": [[8.969, 7.111, 11.223], [4.109, 6.675, 7.29], [1.584, 4.051, 7.813], [6.332, 9.662, 12.019], [6.38, 6.464, 11.12], [2.306, 5.504, 10.412], [2.352, 7.379, 5.537], [8.678, 5.124, 7.43], [3.313, 1.509, 10.218], [9.228, 3.756, 9.652], [1.629, 8.667, 6.258], [7.691, 6.557, 12.092], [0.594, 10.129, 14.285], [9.943, 8.378, 11.533], [7.208, 2.699, 13.088], [1.655, 8.47, 7.884], [7.398, 9.168, 8.346], [0.911, 8.505, 14.154], [6.451, 10.429, 10.632], [3.936, 5.39, 10.749], [3.836, 0.393, 6.115], [2.869, 3.189, 7.345], [0.592, 8.029, 12.64], [0.127, 3.354, 7.649], [7.567, 9.26, 12.978], [7.943, 5.652, 6.066], [7.91, 9.407, 5.246], [0.177, 8.794, 10.148], [6.96, 10.434, 7.426], [9.695, 1.792, 14.554], [5.672, 6.67, 7.71], [6.789, 10.482, 5.805], [5.194, 10.15, 5.565], [2.652, 9.676, 9.751], [4.725, 2.901, 12.467], [5.534, 3.272, 6.472], [1.617, 8.475, 9.48], [0.074, 8.82, 5.77], [6.182, 8.06, 8.406], [6.534, 6.389, 6.379], [7.602, 4.289, 5.194], [2.514, 9.981, 5.863], [3.943, 3.288, 6.116], [5.145, 10.158, 9.764], [9.007, 8.393, 5.972], [6.235, 2.752, 11.828], [3.984, 0.674, 7.721], [2.973, 6.073, 6.284], [8.116, 2.613, 7.097], [3.692, 1.853, 5.361], [2.155, 4.477, 9.224], [0.902, 2.474, 10.199], [9.042, 3.619, 7.945], [3.614, 4.779, 5.462], [7.008, 1.477, 5.161], [9.002, 9.529, 12.222], [8.846, 6.849, 5.419], [2.271, 2.472, 12.527], [8.076, 5.212, 12.85], [8.65, 8.45, 7.57], [5.913, 5.393, 8.678], [3.756, 0.25, 9.276], [6.574, 1.499, 10.876], [10.44, 3.642, 10.813], [1.973, 1.681, 11.09], [5.542, 5.323, 10.316], [2.111, 7.064, 10.078], [6.238, 3.952, 10.766], [7.038, 2.917, 5.931], [7.696, 9.783, 9.793], [1.665, 5.462, 7.035], [2.422, 8.424, 14.615], [0.118, 6.618, 24.783], [5.228, 5.307, 18.112], [1.992, 5.447, 20.693], [7.758, 8.359, 22.774], [5.037, 1.364, 22.97], [8.732, 6.482, 21.123], [7.802, 3.107, 24.729], [8.906, 8.472, 18.922], [0.112, 3.118, 24.788], [9.426, 8.322, 17.009], [0.329, 8.936, 19.807], [10.082, 2.618, 19.653], [3.536, 5.248, 16.874], [0.11, 10.121, 24.79], [6.51, 4.859, 24.356], [3.73, 8.452, 20.43], [9.344, 9.524, 21.096], [0.161, 2.056, 17.478], [4.645, 1.806, 14.885], [3.7, 6.558, 21.139], [7.758, 4.856, 22.771], [7.802, 10.104, 24.735], [5.037, 4.864, 22.966], [1.26, 8.369, 24.361], [-0.213, 1.366, 22.972], [2.498, 1.107, 20.712], [2.508, 8.375, 22.774], [2.167, 9.695, 19.886], [2.647, 2.062, 18.936], [7.758, 1.356, 22.776], [5.037, 8.367, 22.968], [4.583, 6.963, 16.433], [8.752, 3.655, 13.837], [-0.215, 8.368, 22.974], [3.922, 3.114, 23.255], [6.508, 8.359, 24.359], [8.458, 1.567, 18.635], [5.734, 8.156, 20.005], [1.258, 1.369, 24.364], [7.807, 6.603, 24.729], [9.173, 3.113, 23.258], [-0.057, 7.658, 15.19], [5.361, 3.112, 24.783], [2.553, 10.12, 24.734], [7.049, 10.398, 20.364], [3.627, 3.08, 21.05], [4.433, 3.652, 19.325], [6.546, 9.798, 16.039], [7.754, 8.316, 20.604], [5.429, 1.873, 19.183], [9.708, 6.131, 17.134], [3.169, 8.632, 16.47], [2.509, 4.867, 22.77], [2.558, 6.619, 24.724], [2.556, 3.122, 24.732], [9.175, 6.613, 23.257], [6.229, 4.241, 20.32], [7.43, 10.084, 14.312], [1.056, 7.141, 20.314], [9.171, 10.116, 23.261], [6.507, 1.359, 24.361], [4.701, 9.524, 15.69], [5.365, 6.612, 24.78], [3.925, 6.616, 23.252], [0.862, 3.874, 20.311], [-0.213, 4.864, 22.972], [4.05, 10.312, 21.187], [8.966, 10.195, 16.426], [1.263, 4.866, 24.359], [3.921, 10.116, 23.259], [5.36, 10.112, 24.787], [2.508, 1.373, 22.777], [2.905, 5.032, 18.928], [8.886, 1.663, 16.572], [2.202, 2.014, 17.136], [7.42, 7.67, 13.248], [1.998, 2.125, 14.872], [-0.125, 4.949, 14.52], [2.556, 10.782, 16.843], [3.815, 3.2, 17.165], [0.515, 1.023, 20.299], [8.373, 3.304, 15.872], [8.771, 4.355, 18.99], [8.818, 3.284, 21.132], [5.782, 7.196, 18.151], [6.964, 1.205, 16.793], [0.942, 4.944, 11.226], [3.685, 4.446, 14.784], [7.131, 7.95, 16.844], [3.856, 8.058, 18.435], [2.056, 6.642, 16.389], [0.679, 8.758, 17.756], [0.728, 1.328, 13.589], [6.743, 0.75, 18.869], [7.185, 6.439, 19.264], [10.002, 3.018, 12.283], [0.496, 5.674, 16.028], [1.407, 4.24, 16.672], [3.669, 2.854, 13.983], [1.118, 0.509, 11.85], [7.902, 4.872, 20.44], [5.973, 9.828, 18.089]]}, "run_times": ["melt and quench of 2 cells with the learned potential PET-MAD, 64 runs (174 atoms): 2,181 to 5,642 s each on 4 vCPUs (AMD EPYC, Intel Xeon).", "r²SCAN relaxation, 128 runs (174 atoms): 111 to 949 s each on 16 vCPUs (AMD EPYC, Intel Xeon).", "HSE06 single point, 4 runs (174 atoms): 442 to 530 s each on 16 vCPUs (AMD EPYC)."]}